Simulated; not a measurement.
{"formula": "LiYZnP2", "space_group": "P3m1", "property": "spin–orbit splittings at the band edges", "method": {"name": "r²SCAN with spin–orbit coupling", "program": "dft", "known_error": "In our tests on 11 semiconductors with no atom heavier than tellurium, r²SCAN's split-off energies were typically 5% under the measured ones (in Carrier and Wei, arXiv:cond-mat/0403409), while its gaps are usually too narrow, and its spin splittings have had only one test against measurement (Sakano et al., arXiv:1205.3005)."}, "notes": ["The bands, and so the gap, were made self-consistent with spin–orbit coupling, with no atom moved."], "structure": {"cell": {"a": 4.027, "c": 6.579}, "sites": [["Li", "1a", 0, 0, 0], ["Y", "1b", "1/3", "2/3", 0.3602], ["Zn", "1c", "2/3", "1/3", 0.7536], ["P", "1a", 0, 0, 0.6219], ["P", "1c", "2/3", "1/3", 0.1213]], "relaxed_in": "r²SCAN", "starting_structure": "a calculated one, made by putting other elements into a structure from the Materials Project or the Crystallography Open Database and relaxing it with the learned potential PET-OMat"}, "values": {"r²SCAN_gap_without_the_coupling_eV": 0.76, "r²SCAN_gap_with_the_coupling_eV": 0.73, "valence_top_at": "Γ", "conduction_bottom_at": "L", "valence_split_off_energy_eV": 0.066, "valence_spin_splitting_meV": 0, "valence_spin_splitting_coefficient_α_eV_Å": "under 0.05", "conduction_spin_splitting_meV": 0, "conduction_spin_splitting_coefficient_α_eV_Å": 0.07}, "ground_state": {"method": "r²SCAN", "program": "dft", "energy_above_hull_meV_per_atom": 31, "magnetic_order": "none"}, "notes_on_the_results": {"notes": ["Without the coupling, the valence edge at Γ has three levels within 92 meV. With it, the second pair of levels there lies 33 meV lower than the first, and the third 126 meV lower. That fits one threefold level which the crystal field has split, with a split-off energy of 66 meV, though the levels' orbitals weren't examined.", "Without the coupling, the conduction edge isn't a threefold level that lies clear of the other bands, so it gets no split-off energy.", "Spins at the valence edge: the band's two branches lie within 1 meV of each other. Near Γ they have no splitting that is linear in k, or one with a coefficient under 0.05 eV Å. The fit gives about 0.018, which is too small to be resolved here.", "Spins at the conduction edge: the band's two branches lie within 1 meV of each other. Near L they part by 2αk, with a linear coefficient α of 0.07 eV Å along [0 1 0] and next to nothing across it. The spins keep mostly to one axis, roughly along [3 1 1]. Their component along it makes up 99% of their squared length, with each direction of k weighted by its splitting squared. The points that are equivalent to it, or nearly, have other axes, and over them all the share is 44%. Rashba's pattern makes up 47% of the spins' squared length, with the same weights.", "The remaining notes are on the crystal's structure and ground state.", "At its size, the gap in r²SCAN is typically 20 to 40% too narrow, by our tests, and can be under half the real one."]}, "run_times": {"this_property": ["r²SCAN+SOC single point with band energies (5 atoms, 196 k-points, with a search for the band edges over many further k-points): 9 s on 16 vCPUs (Intel Xeon)."]}}